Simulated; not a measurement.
{"formula": "Na2UPu2S6", "space_group": "C2/m", "property": "relaxed structure and formation energy", "method": {"name": "r²SCAN+rVV10", "program": "dft", "known_error": "On compounds of Pa to Cm in our tests, with or without rVV10, it missed over 50 measured formation enthalpies by 0.07 to 0.08 eV per atom and 147 volumes by 2.2% on average."}, "notes": ["A learned potential took the relaxation's first steps, and DFT finished it. No distortion of lower symmetry was looked for, except any that an order of spins or orbitals brings, so the crystal may be unstable against one.", "The values with spin–orbit coupling rest on a further run, with no atom moved and the spins started along c. All the others leave it out. With Pa to Cm we haven't tested the coupling's effect on the formation energy against measurement, and it can differ much between functionals and between programs.", "The hull is built from a list of measured and predicted phases of these elements, in the same method. Most of those were relaxed by a learned potential and then loosely by DFT, which in a few left the potential's cell as it was.", "In our tests the cohesive energies of Th to Cm missed by up to 1 eV per atom.", "The density takes Pu's mass number as 244.", "A label such as S1 counts that element's sites, in the structure's order.", "The formation energy is relative to bcc Na, α-U, distorted δ-Pu (not its usual form, antiferromagnetic in r²SCAN+rVV10, unlike the real metal) and orthorhombic S₈.", "Our list of phases has no other structure of this formula, so none was compared.", "A partly filled 5f shell has several states in r²SCAN, and a calculation can end in one that is up to 0.1 eV per atom above the lowest, with another gap and another ranking of the magnetic orders.", "The moments on uranium and plutonium are the spins alone, without the orbital moment, which opposes the spin and is usually as large or larger. The real moments on uranium and plutonium, and their order, may be quite different, or they may vanish. With five 5f electrons plutonium's real moment is about 1 μB at most, and with six it is zero, so a larger spin here doesn't mean a larger real moment.", "Uranium and plutonium have no stable isotopes, so this crystal is radioactive.", "r²SCAN+rVV10 can choose the wrong magnetic order, or give one to a crystal that really has none."], "caution": "Some of these results are doubtful; see the notes after them.", "values": {"formation_energy_eV_per_atom": -1.851, "energy_above_hull_meV_per_atom": 63, "cohesive_energy_eV_per_atom": 4.95, "band_gap_eV": 0.27, "gap_is_direct": false, "least_direct_gap_eV": 0.38, "density_g_per_cm3": 5.78, "volume_Å3_per_atom": 25.18, "magnetic_order": "ferromagnetic", "kind_of_order_is_decided_in_this_method": false, "net_moment_μB_per_formula_unit": 12.0, "formation_energy_with_spin_orbit_eV_per_atom": -1.843, "band_gap_with_spin_orbit_eV": 0.22, "dimensions_of_bonding": 3, "is_polar": false, "nearest_neighbours_Å": {"U–S": 2.71, "Pu–S": 2.78, "Na–S": 2.91}, "neighbours": {"Na": "6 S (2 at 2.91, 2 at 2.92 and 2 at 2.95 Å) [NaS₆ octahedron, angles 85 to 94°]", "U": "6 S (2 at 2.71 and 4 at 2.72 Å) [US₆ octahedron, angles 85 to 95°]", "Pu": "6 S (2 at 2.78, 2 at 2.79 and 2 at 2.80 Å) [PuS₆ octahedron, angles 83 to 96°]", "S1": "1 U at 2.71 Å, 2 Pu at 2.78 Å and 2 Na at 2.92 Å", "S2": "1 U at 2.72 Å, 2 Pu at 2.79 and 2.80 Å and 2 Na at 2.91 and 2.95 Å"}, "shortest_distances_of_other_pairs_Å": {"Pu–Pu": 3.98, "Na–Pu": 3.98}, "lowest_mixture_of_other_formulas": [{"formula": "Na2US3", "space_group": "C2/m", "share_of_atoms": 0.455, "formation_energy_eV_per_atom": -1.694, "structure_is_from": "the Materials Project"}, {"formula": "NaPu5S8", "space_group": "I-4", "share_of_atoms": 0.424, "formation_energy_eV_per_atom": -2.11, "structure_is_by_analogy": true}, {"formula": "UPu2S5", "space_group": "Pnma", "share_of_atoms": 0.121, "formation_energy_eV_per_atom": -2.047, "structure_is_from": "the Materials Project"}], "energy_above_that_mixture_meV_per_atom": 63}, "structure": {"cell": {"a": 7.059, "b": 12.153, "c": 6.864, "beta": 109.84}, "sites": [["Na", "4g", 0, 0.1698, 0], ["U", "2c", 0, 0, 0.5], ["Pu", "4h", 0, 0.3364, 0.5], ["S", "4i", 0.2461, 0, 0.2706], ["S", "8j", 0.2355, 0.1644, 0.7251]], "relaxed_in": "r²SCAN+rVV10", "before_relaxation": {"source": "a calculated one from the Alexandria database", "space_group": "C2/m", "cell": {"a": 6.995, "b": 12.039, "c": 7.048, "beta": 109.2}, "sites": [["Na", "4g", 0, 0.1687, 0], ["U", "2c", 0, 0, 0.5], ["Pu", "4h", 0, 0.3349, 0.5], ["S", "4i", 0.2472, 0, 0.2806], ["S", "8j", 0.2331, 0.1644, 0.7181]]}}, "notes_on_the_results": {"notes": ["Through its 6 S, Na shares edges with 3 Na, 2 U and 4 Pu, and corners with 2 U and 4 Pu. Through its 6 S, U shares edges with 4 Na and 6 Pu, and corners with 4 Na. Through its 6 S, Pu shares edges with 4 Na, 3 U and 3 Pu, and corners with 4 Na.", "The magnetic order is undecided, since the lowest states are too close to rank with confidence.", "The gap depends on the order: in r²SCAN+rVV10 and on the same k-points, another state, with opposed spins and no net moment, has a gap that is 0.50 eV wider.", "The band gap is indirect, from a point near k = (0.36, 1, −0.05) to a point near k = (0, 0.69, 0.5). Both edges of the gap belong to the majority spin. The least direct gap within one spin lies at a point near k = (0.36, 0.92, −0.05). r²SCAN puts the filled 5f levels of uranium and plutonium too high and the empty ones too low, so the real gap may be much wider than r²SCAN's. Here k is in the reciprocal axes of the conventional cell.", "Spin–orbit coupling changes the gap by at most a third, and on average narrows the direct gaps by under a third of the least one, so the bands are taken not to be inverted by it."]}, "run_times": {"relaxation_and_ground_state": ["The learned potential PET-OMat, first guess at the structure, which DFT may not use (11 atoms): 6 s on 4 vCPUs (AMD EPYC).", "r²SCAN+rVV10 single point, 7 runs (11 atoms, spin-polarised): from 82 s (40 k-points, light settings) to 4.4 min (32 k-points) on 4 vCPUs (Intel Xeon), summing to 14 min.", "r²SCAN+rVV10 single point, 17 runs (spin-polarised): from 43 s (22 atoms, 20 k-points, light settings) to 12 min (22 atoms, 90 k-points) on 16 vCPUs, summing to 45 min.", "r²SCAN+rVV10 relaxation, 2 runs (11 atoms, spin-polarised): 3.0 min (84 k-points, 8 steps) and 3.4 min (80 k-points, 6 steps) on 16 vCPUs (Intel Xeon).", "r²SCAN+rVV10 relaxation, 2 runs (22 atoms, 32 k-points, spin-polarised): 9.2 min (6 steps) and 13 min (5 steps) on 32 vCPUs.", "r²SCAN+rVV10 single point, with its SCF unconverged, 2 runs (22 atoms, 20 k-points, spin-polarised, light settings): 1.8 to 2.1 min each on 16 vCPUs (Intel Xeon).", "r²SCAN+rVV10 relaxation, with its SCF unconverged, 2 runs (22 atoms, 32 k-points, spin-polarised): 3.0 to 3.1 min each on 16 vCPUs (Intel Xeon).", "r²SCAN+rVV10 single point with band energies, 4 runs (11 atoms, spin-polarised): from 60 s (180 k-points, bands at 28 k-points) to 2.0 min (180 k-points, bands at 153 k-points) on 16 vCPUs, summing to 5.9 min.", "r²SCAN+rVV10+SOC single point with band energies, 2 runs (11 atoms, 48 k-points): 11 min (bands at 20 k-points) and 27 min (with a search for the band edges over many further k-points) on 16 vCPUs (Intel Xeon).", "Together these used 41 vCPU-hours."]}}